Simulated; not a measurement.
{"formula": "C18H28FeN14O2Se2", "space_group": "P-1", "property": "spin–orbit splittings at the band edges", "method": {"name": "r²SCAN with spin–orbit coupling", "program": "dft", "known_error": "In our tests on 11 semiconductors with no atom heavier than tellurium, r²SCAN's split-off energies were typically 5% under the measured ones (in Carrier and Wei, arXiv:cond-mat/0403409), while its gaps are usually too narrow, and its spin splittings have had only one test against measurement (Sakano et al., arXiv:1205.3005)."}, "notes": ["The bands, and so the gap, were made self-consistent with spin–orbit coupling, with no atom moved.", "The crystal has an inversion, which with time reversal keeps every level twofold, so no band's spins are split.", "Coordinates of k are in the reciprocal axes of the conventional cell.", "The remaining notes are on the crystal's structure and ground state.", "The gap in r²SCAN+rVV10 is typically 20 to 30% too narrow, by our tests."], "caution": "Some of these results are doubtful; see the notes after them.", "values": {"r²SCAN_gap_without_the_coupling_eV": 2.69, "r²SCAN_gap_with_the_coupling_eV": 2.67, "valence_top_at": "zone-boundary point k = (0.5, 0, −0.5)", "conduction_bottom_at": "zone-boundary point k = (0.5, 0, 0)", "valence_spin_splitting_meV": 0, "valence_spin_splitting_coefficient_α_eV_Å": 0, "conduction_spin_splitting_meV": 0, "conduction_spin_splitting_coefficient_α_eV_Å": 0}, "structure": {"cell": {"a": 7.381, "b": 9.149, "c": 10.219, "alpha": 114.76, "beta": 91.77, "gamma": 96.06}, "sites": [["Fe", "1a", 0, 0, 0], ["C", "2i", 0.0758, 0.8258, 0.6904], ["C", "2i", 0.1502, 0.7047, 0.0013], ["C", "2i", 0.1571, 0.0793, 0.7696], ["C", "2i", 0.2648, 0.0824, 0.5398], ["C", "2i", 0.2983, 0.269, 0.1568], ["C", "2i", 0.3842, 0.049, 0.1409], ["C", "2i", 0.4082, 0.5038, 0.5322], ["C", "2i", 0.4259, 0.544, 0.6924], ["C", "2i", 0.4711, 0.0845, 0.5362], ["O", "2i", 0.0166, 0.5697, 0.3121], ["N", "2i", 0.0741, 0.8013, 0.9826], ["N", "2i", 0.0859, 0.9673, 0.8111], ["N", "2i", 0.1348, 0.8454, 0.5775], ["N", "2i", 0.1866, 0.0072, 0.6296], ["N", "2i", 0.2429, 0.1098, 0.1005], ["N", "2i", 0.4638, 0.2999, 0.2257], ["N", "2i", 0.4795, 0.8391, 0.7824], ["H", "2i", -0.0652, 0.4251, 0.7733], ["H", "2i", 0.0274, 0.7082, 0.6868], ["H", "2i", 0.0756, 0.6679, 0.3928], ["H", "2i", 0.1849, 0.2088, 0.8353], ["H", "2i", 0.1962, 0.0146, 0.4312], ["H", "2i", 0.2272, 0.2052, 0.5834], ["H", "2i", 0.2222, 0.3603, 0.1503], ["H", "2i", 0.2922, 0.5471, 0.735], ["H", "2i", 0.3211, 0.387, 0.4775], ["H", "2i", 0.3347, 0.5932, 0.5153], ["H", "2i", 0.3877, 0.922, 0.1128], ["H", "2i", 0.4636, 0.8509, 0.3533], ["H", "2i", 0.4832, 0.8446, 0.5232], ["H", "2i", 0.4948, 0.455, 0.7133], ["Se", "2i", 0.2889, 0.5745, 0.0357]], "relaxed_in": "r²SCAN+rVV10", "starting_structure": "a measured one from the Crystallography Open Database"}, "ground_state": {"method": "r²SCAN+rVV10", "program": "dft", "energy_above_hull_meV_per_atom": 198, "magnetic_order": "none"}, "notes_on_the_results": {"notes": ["Without the coupling, the valence edge at the zone-boundary point k = (0.5, 0, −0.5) has three levels within 196 meV. With it, the second pair of levels there lies 140 meV lower than the first, and the third 221 meV lower. The closest fit to one threefold level has a split-off energy of 97 meV, with the reverse of the coupling's sign in p orbitals. That doesn't count as a value, since unrelated levels can fit an energy so far under their spread by chance.", "Without the coupling, the conduction edge isn't a threefold level that lies clear of the other bands, so it gets no split-off energy.", "The remaining notes are on the crystal's structure and ground state.", "Its volume ends 10% smaller than in the measured structure from which it began. The calculation leaves out thermal and zero-point expansion.", "An atom of Fe has a shortest bond of 1.89 Å, against 2.14 in the starting structure. So it may have ended in a lower spin state than the real crystal's, and then the structure, moments and gap aren't the real one's."]}, "run_times": {"this_property": ["r²SCAN single point, 2 runs (65 atoms): 10 s (18 k-points) and 25 s (60 k-points) on 16 vCPUs (AMD EPYC).", "r²SCAN single point with band energies, 3 runs (65 atoms, 18 k-points): from 19 s (bands at 30 k-points) to 30 s (bands at 52 k-points) on 16 vCPUs (AMD EPYC), summing to 79 s.", "r²SCAN+SOC single point with band energies (65 atoms, 18 k-points, with a search for the band edges over many further k-points): 40 s on 16 vCPUs (AMD EPYC).", "Together these used 41 vCPU-minutes."]}}